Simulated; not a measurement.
{"formula": "Sr4P2O", "space_group": "I4/mmm", "property": "large polarons", "method": {"name": "r²SCAN+rVV10, by Fröhlich's model and Feynman's solution of it, from the band masses, the Born charges and the vibrations at Γ, with the response to a field in r²SCAN", "program": "dft", "known_error": "In our tests on six simple semiconductors and halides, the electrons' coupling lay within 20% of the value that follows from measurements in five (listed by Devreese, arXiv:cond-mat/0004497) and was half of it in CuCl (whose measured phonon we took from memory), and holes, edges of d or f bands and compounds of Pb, Bi or Po weren't tested."}, "notes": ["Masses are in electron masses, at the polar phonons' energy from each band edge, and α is the Fröhlich coupling. The model leaves out short-range forces, which can trap a carrier whatever its α.", "Here k is in the reciprocal vectors of the cell that is given.", "The remaining notes are on the crystal's structure and ground state.", "The gap in r²SCAN+rVV10 is typically 20 to 30% too narrow, by our tests."], "structure": {"cell": {"a": 4.785, "c": 15.935}, "sites": [["Sr", "4c", 0, 0.5, 0], ["Sr", "4e", 0, 0, 0.1748], ["P", "4e", 0, 0, 0.3648], ["O", "2a", 0, 0, 0]], "relaxed_in": "r²SCAN+rVV10", "starting_structure": "a calculated one from the Materials Project"}, "values": {"electron_frohlich_coupling": 1.6, "electron_polaron_binding_meV": 49, "electron_polaron_mass_m_e": 0.43, "hole_frohlich_coupling": 3.28, "hole_polaron_binding_meV": 103, "hole_polaron_mass_m_e": 3.0, "mean_longitudinal_polar_phonon_meV": 30}, "ground_state": {"method": "r²SCAN+rVV10", "program": "dft", "energy_above_hull_meV_per_atom": 0, "magnetic_order": "none"}, "notes_on_the_results": {"notes": ["ε∞ is 6.33 and ε₀ is 32.1, and 1/ε∞ − 1/ε₀, as a mean over directions, is 0.127. The longitudinal polar modes that screen most lie between 14 and 53 meV. One mean stands for them only roughly.", "Electrons, at the zone-boundary point k = (0, 0, 1): the conductivity mass is 0.31, and α uses ⟨√m⟩² = 0.33. Summed over the polar modes, α is 1.60, and with a mean phonon of 30 meV the length √(ħ/2mω) is 19.6 Å. The polaron is bound by 49.0 meV, and its mass is 0.43. By direction and band, the masses run from about 0.23 to 0.85 or more, so one mass stands for them only roughly.", "Holes, at Γ: the conductivity mass is 1.1, and α uses ⟨√m⟩² = 1.4. Summed over the polar modes, α is 3.28, and with a mean phonon of 30 meV the length √(ħ/2mω) is 9.5 Å. The polaron is bound by 103 meV, and its mass is 3.0. With the band's anisotropy, the coupling adds to the polaron's mass, to first order, as α = 4.80 would in a round band. By direction and band, the masses run from about 0.25 to 4.0 or more, so one mass stands for them only roughly. The band is no ellipsoid, and by a rough estimate its warping could change the polaron's mass by a tenth to a fifth.", "Each band within 0.12 eV of an edge is calculated out to 0.4 Å⁻¹ from it, and interpolated smoothly between the calculated directions. The conductivity mass is from the carriers' mean squared speed in those bands, by Boltzmann's weights. Their kT is set to two fifths of the phonons' energy, so that a parabolic band's current would be carried at that energy.", "For the coupling and the range of masses, a band is taken as a parabola in each direction, which understates α and the polaron's mass where it flattens further out. Where it doesn't reach the phonons' energy, the parabola is fitted where it comes nearest to that, and is rough. In the coupling, a split-off band counts by its Boltzmann factor at 300 K, or is left out if it's over 0.04 eV away and flat in some direction. A polaron's mass is the conductivity mass times the factor that Feynman's whole solution gives for the ellipsoid that best fits its band."]}, "run_times": {"this_property": ["r²SCAN+rVV10 finite-difference Γ-point phonons with their ground state (7 atoms, 100 k-points): 2.1 min on 16 vCPUs (AMD EPYC).", "r²SCAN DFPT permittivity and Born charges with their ground state (7 atoms, 100 k-points, 240-point k-mesh for the field's response in a reduced basis): 2.2 min on 4 vCPUs (AMD EPYC).", "r²SCAN+rVV10 single point with band energies, 2 runs (7 atoms, 75 k-points, bands at 49 k-points): 7 s each on 4 vCPUs (AMD EPYC).", "Together these used 43 vCPU-minutes."]}}